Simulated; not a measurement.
{"formula": "MgGaAl", "space_group": "P-6m2", "property": "plasma frequency and Fermi velocity", "method": {"name": "r²SCAN", "program": "The DFT code and BoltzTraP2 26.3.1", "known_error": "In our tests on 28 metals, its plasma frequencies missed the measured ones by 13% in the median and were mostly too high, most of all in the magnets Fe and FeSn, at 1.7 and 2.6 times the measured."}, "notes": ["BoltzTraP2 interpolated the bands from 324 irreducible k-points. The sums over the Fermi surface are at 300 K, without spin–orbit coupling. The plasma frequency is Drude's, unscreened. All electrons are taken to have one mean free path λ, which isn't calculated. Correlations that make electrons heavier are left out."], "caution": "The crystal's structure or ground state is in some doubt; see the notes after the results.", "values": {"plasma_frequency_eV": 8.91, "rms_fermi_velocity_1e5_m_per_s": 12.9, "resistivity_times_mean_free_path_1e-16_ohm_m2": 8.56, "lowest_plasma_frequency_eV": 8.61, "highest_plasma_frequency_eV": 9.05, "resistivity_times_mean_free_path_along_best_axis_1e-16_ohm_m2": 8.37, "resistivity_times_mean_free_path_along_worst_axis_1e-16_ohm_m2": 8.96}, "structure": {"cell": {"a": 4.549, "c": 3.026}, "sites": [["Mg", "1a", 0, 0, 0], ["Ga", "1d", "1/3", "2/3", 0.5], ["Al", "1f", "2/3", "1/3", 0.5]], "relaxed_in": "r²SCAN", "starting_structure": "a calculated one from the Alexandria database"}, "ground_state": {"method": "r²SCAN", "program": "dft", "energy_above_hull_meV_per_atom": 75, "magnetic_order": "none"}, "notes_on_the_results": {"notes": ["The plasma frequency is 9.05 eV in the ab plane and 8.61 along c, with a root mean square of 8.91. On their own k-mesh, these sums have 0.33 states per eV and atom at the Fermi level.", "The resistivity times λ is 8.37 × 10⁻¹⁶ Ω m² in the ab plane and 8.96 along c, with a harmonic mean of 8.56.", "The remaining notes are on the crystal's structure and ground state.", "The crystal lies 75 meV per atom above another structure of this formula, one from Alexandria in space group Pnma."]}, "run_times": {"this_property": ["r²SCAN single point with band energies, 3 runs (3 atoms, 1,053 k-points): from 9 s (bands at 112 k-points) to 14 s (bands at 320 k-points) on 4 vCPUs (Intel Xeon), summing to 33 s.", "BoltzTraP2, band interpolation and Boltzmann transport, 2 runs (3 atoms, 4 bands): 8 s (112 irreducible k-points) and 10 s (324 irreducible k-points) on 4 vCPUs (AMD EPYC).", "Together these used 3.4 vCPU-minutes."]}}